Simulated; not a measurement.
{"material": "amorphous SiO₂/largely crystalline HfO₂ with an oxide layer of 75% Po and 25% Ta", "family": "dipole layers between amorphous silica and largely crystalline hafnia", "design": {"dopant": "Po", "codopant": "Ta", "share": 25}, "added_cations_1e14_per_cm2": {"Po": 5.44, "Ta": 1.81}, "method": "Learned potentials made this structure. NEP89 quenched the two films, and PET-MAD relaxed them, and then, with every mass set to 25 u, melted the middle of the stack at 5000 K, held it at 3200 K for 4.5 ps, cooled it to 1400 K in 9 ps and then to 100 K, and relaxed it. r²SCAN at 500 eV (PAW, Γ point, dipole correction) then relaxed it for up to 12 steps, towards 0.12 eV/Å. Atoms tagged 0 stayed where the potentials put them, and those tagged 2 moved as one body. The undoped stacks' and crystalline oxides' values were calculated beforehand in the DFT code, with the same PAW files. A threshold shift is the vacuum step of a blank, which is the same stack with a layer of HfO₂, less this stack's.", "check_against_measurements": "This method missed its check: for six elements, differences between mean shifts were 0.32 V off, where 0.25 was allowed and predicting no change gives 0.44. That supports a large change's direction, and not its size. The other quantities are unchecked. No measured shift was compared for Po.", "limits": "There is no silicon channel, gate metal or fixed charge, and the layer was put at the interface by hand. The potentials have no explicit long-range electrostatics. PET-MAD's energies favour large dipoles more than r²SCAN's do, so it probably exaggerates differences between layers. The slab's free faces can set its gap. The melt's height is fixed by an assumed volume for each oxide, which the added thickness mostly repeats.", "note": "This is one small glass. Its step scatters from glass to glass by 0.6 to 1.2 V, depending on the layer, so only the mean of many is a prediction. A state's shares are as the DFT code divides it among the atoms, and another division would give other shares.", "zero_of_the_shifts": "The blank only adds HfO₂ to HfO₂, which should shift nothing, yet its vacuum step lies 0.26 ± 0.05 V from that of the stack with no layer, for an unknown cause. So the zero of these shifts is unsure by about that much, and those from the blank were mostly more negative than the measured ones.", "threshold_shift_of_all_cells_V": {"mean": -0.857, "standard_error": 0.063, "cells": 126, "mean_from_the_stack_with_no_layer": -0.587}, "r2SCAN": {"vacuum_step_hafnia_less_silica_eV": 0.179, "slab_gap_eV": 2.453, "highest_filled_state_shares": {"Si": 0.0, "O": 0.95, "Hf": 0.05, "Ta": 0.0, "Po": 0.0}, "lowest_empty_state_shares": {"Si": 0.01, "O": 0.49, "Hf": 0.03, "Ta": 0.02, "Po": 0.45}, "threshold_shift_V": -1.572, "largest_force_left_eV_per_angstrom": 0.277, "dopants": {"Po": {"effective_coordination_number": 3.56, "oxygen_bond_angstrom": 2.069, "share_of_its_oxygens_on_Si": 0.17, "share_of_its_oxygens_on_Hf": 0.67}, "Ta": {"effective_coordination_number": 4.76, "oxygen_bond_angstrom": 1.907, "share_of_its_oxygens_on_Si": 0.6, "share_of_its_oxygens_on_Hf": 0.3}}, "Si_O_Si_bridges": 42, "oxygens_on_one_Si": 12, "O_O_bonds": 0}, "structure_from_the_learned_potentials": {"cell_angstrom": [10.5, 10.5, 30.0], "elements": "Si O O O O O O O O O Si Si O Si O O O O O Si O O Si Si Si O O Si O O O O O Si Si Si Si O O O Si O Si O O Si O Si O O O O O O O Si Si O O Si O Si Si O O Si O O O O O Si Hf Hf O Hf Hf O O O Hf O Hf O O O O O O O O O O O Hf Hf O O O O O O O O O O O Hf O O O Hf O Hf Hf O Hf O O Hf O Hf Hf O O Hf O O Hf O O Hf Hf O Hf O O O Hf O Hf O O Hf Ta O O O O O O O O O Po O Po O O Ta O Po Po O O Po O O Po", "tags": "0100100000001111101000011001101000111101010101101010101100100110000111101112121222122222222111221122211212211212121112121222111221112121111212211111111111111111111111111", "positions_angstrom": [[1.001, 0.464, 6.466], [0.64, 9.368, 10.307], [0.733, 9.462, 5.839], [10.414, 1.648, 6.125], [10.258, 3.814, 11.043], [9.079, 9.995, 8.803], [3.467, 5.588, 7.678], [7.79, 6.24, 5.478], [2.524, 7.428, 5.853], [0.857, 7.606, 7.791], [3.625, 1.691, 6.93], [9.263, 5.832, 6.061], [9.098, 5.852, 12.244], [5.268, 10.385, 12.133], [6.52, 0.93, 12.202], [6.968, 3.636, 12.519], [6.599, 6.448, 12.13], [1.061, 4.887, 8.028], [5.051, 9.378, 18.953], [0.24, 6.236, 8.421], [2.949, 3.075, 7.416], [9.174, 3.035, 8.158], [0.988, 7.881, 6.188], [9.458, 5.206, 10.83], [4.038, 3.401, 10.819], [4.939, 6.402, 5.53], [7.831, 2.153, 6.1], [5.377, 1.546, 16.566], [10.435, 6.236, 10.007], [4.55, 7.909, 7.61], [4.922, 2.353, 9.959], [6.599, 3.22, 8.158], [0.977, 0.293, 8.072], [2.572, 4.368, 8.291], [7.462, 2.209, 11.914], [0.031, 0.01, 9.361], [1.127, 9.005, 11.801], [7.511, 8.834, 10.624], [10.41, 6.859, 5.468], [5.628, 8.795, 12.327], [3.802, 6.824, 6.645], [7.701, 2.309, 10.316], [9.294, 2.764, 6.534], [8.152, 4.808, 9.903], [5.089, 1.95, 6.262], [6.377, 7.806, 11.252], [2.896, 4.067, 9.854], [7.906, 3.385, 9.135], [3.459, 2.658, 12.121], [3.947, 0.714, 8.163], [4.253, 0.312, 13.286], [9.305, 6.053, 7.685], [10.44, 1.326, 10.3], [6.349, 5.993, 7.64], [2.281, 7.87, 11.447], [6.019, 4.96, 12.555], [7.565, 9.588, 9.134], [6.233, 4.165, 5.703], [0.972, 2.222, 12.646], [6.339, 5.727, 6.033], [6.504, 0.295, 8.908], [5.014, 0.822, 9.38], [10.284, 2.289, 11.583], [2.498, 0.951, 6.018], [7.126, 8.416, 8.115], [6.422, 2.822, 6.571], [9.533, 4.225, 5.808], [10.491, 8.4, 12.739], [5.571, 7.284, 9.936], [4.891, 4.664, 11.393], [4.583, 10.415, 10.65], [5.906, 7.376, 8.345], [3.498, 5.345, 19.24], [9.077, 3.163, 20.376], [9.073, 9.494, 18.763], [8.804, 7.042, 24.103], [5.313, 8.08, 20.378], [1.8, 8.296, 22.519], [1.74, 9.466, 18.952], [1.803, 0.321, 22.713], [3.552, 9.708, 23.002], [5.302, 8.296, 22.521], [8.666, 8.312, 20.377], [0.056, 5.892, 24.526], [3.552, 3.085, 24.474], [8.803, 5.569, 22.717], [0.053, 8.332, 24.475], [5.301, 3.045, 22.517], [7.049, 3.084, 24.473], [7.052, 8.334, 24.478], [3.554, 0.645, 24.527], [8.513, 6.966, 18.321], [3.366, 1.526, 20.329], [5.288, 6.218, 19.029], [3.553, 4.457, 23.002], [0.053, 9.706, 23.005], [2.423, 1.892, 14.989], [9.141, 1.753, 18.742], [0.053, 3.083, 24.472], [7.052, 0.644, 24.532], [1.803, 3.046, 22.517], [5.679, 0.256, 15.644], [0.119, 4.237, 20.885], [3.553, 5.894, 24.53], [0.058, 7.768, 16.897], [8.802, 8.296, 22.521], [5.305, 0.32, 22.713], [8.694, 8.709, 16.81], [0.11, 1.654, 20.696], [5.302, 5.571, 22.714], [0.03, 9.42, 20.904], [7.052, 9.707, 23.007], [7.299, 4.197, 20.675], [1.804, 7.041, 24.101], [7.163, 5.49, 19.106], [8.912, 4.376, 18.685], [3.477, 0.068, 19.053], [8.802, 0.32, 22.718], [3.556, 9.021, 16.651], [5.303, 1.792, 24.101], [2.242, 6.766, 18.347], [8.802, 1.792, 24.102], [5.302, 7.042, 24.103], [7.051, 5.895, 24.527], [3.985, 1.412, 17.407], [2.356, 2.807, 17.106], [1.892, 3.985, 18.732], [0.053, 0.644, 24.528], [1.804, 1.793, 24.1], [6.624, 1.756, 17.587], [0.05, 7.008, 19.99], [1.84, 8.084, 20.431], [7.051, 4.458, 23.002], [9.004, 0.175, 16.346], [0.054, 4.457, 23.002], [9.741, 5.439, 15.25], [7.058, 9.404, 20.903], [6.73, 4.96, 16.989], [0.097, 0.246, 19.28], [1.805, 5.571, 22.711], [9.67, 6.95, 13.792], [3.549, 8.335, 24.472], [8.802, 3.046, 22.519], [1.884, 2.801, 20.44], [2.609, 1.335, 13.252], [5.404, 5.132, 14.044], [6.71, 8.432, 17.0], [1.574, 1.422, 18.397], [1.766, 10.266, 12.573], [3.469, 6.932, 20.589], [7.16, 6.951, 20.497], [0.286, 2.907, 16.461], [4.399, 6.533, 16.168], [3.346, 4.257, 20.863], [0.574, 4.026, 14.71], [3.47, 9.415, 20.897], [10.382, 6.013, 18.176], [5.279, 2.846, 15.573], [8.502, 8.041, 14.902], [5.219, 4.734, 16.047], [8.957, 1.946, 12.486], [2.961, 6.562, 12.804], [2.424, 7.328, 16.277], [2.178, 4.586, 15.801], [3.212, 7.964, 14.16], [8.57, 2.074, 16.85], [4.068, 4.18, 17.491], [1.172, 6.078, 13.641], [5.361, 8.732, 15.579]]}, "structure_after_r2SCAN": {"cell_angstrom": [10.5, 10.5, 30.0], "elements": "Si O O O O O O O O O Si Si O Si O O O O O Si O O Si Si Si O O Si O O O O O Si Si Si Si O O O Si O Si O O Si O Si O O O O O O O Si Si O O Si O Si Si O O Si O O O O O Si Hf Hf O Hf Hf O O O Hf O Hf O O O O O O O O O O O Hf Hf O O O O O O O O O O O Hf O O O Hf O Hf Hf O Hf O O Hf O Hf Hf O O Hf O O Hf O O Hf Hf O Hf O O O Hf O Hf O O Hf Ta O O O O O O O O O Po O Po O O Ta O Po Po O O Po O O Po", "tags": "0100100000001111101000011001101000111101010101101010101100100110000111101112121222122222222111221122211212211212121112121222111221112121111212211111111111111111111111111", "positions_angstrom": [[1.001, 0.464, 6.466], [0.601, 9.32, 10.3], [0.733, 9.462, 5.839], [10.414, 1.648, 6.125], [10.291, 3.803, 11.014], [9.079, 9.995, 8.803], [3.467, 5.588, 7.678], [7.79, 6.24, 5.478], [2.524, 7.428, 5.853], [0.857, 7.606, 7.791], [3.625, 1.691, 6.93], [9.263, 5.832, 6.061], [9.173, 5.828, 12.27], [5.354, 10.342, 12.11], [6.604, 0.882, 12.165], [7.052, 3.598, 12.49], [6.67, 6.402, 12.077], [1.061, 4.887, 8.028], [5.205, 9.071, 18.756], [0.24, 6.236, 8.421], [2.949, 3.075, 7.416], [9.174, 3.035, 8.158], [0.988, 7.881, 6.188], [9.484, 5.2, 10.841], [4.085, 3.391, 10.766], [4.939, 6.402, 5.53], [7.831, 2.153, 6.1], [5.523, 1.337, 16.323], [10.441, 6.237, 10.004], [4.55, 7.909, 7.61], [4.939, 2.328, 9.914], [6.599, 3.22, 8.158], [0.977, 0.293, 8.072], [2.572, 4.368, 8.291], [7.533, 2.169, 11.892], [0.033, -0.025, 9.352], [1.178, 8.912, 11.755], [7.554, 8.818, 10.607], [10.41, 6.859, 5.468], [5.711, 8.761, 12.324], [3.802, 6.824, 6.645], [7.736, 2.281, 10.293], [9.294, 2.764, 6.534], [8.163, 4.797, 9.924], [5.089, 1.95, 6.262], [6.441, 7.777, 11.238], [2.91, 4.068, 9.852], [7.906, 3.385, 9.135], [3.542, 2.665, 12.091], [3.947, 0.714, 8.163], [4.33, 0.276, 13.244], [9.305, 6.053, 7.685], [10.45, 1.32, 10.233], [6.349, 5.993, 7.64], [2.323, 7.798, 11.343], [6.09, 4.91, 12.465], [7.565, 9.588, 9.134], [6.233, 4.165, 5.703], [1.069, 2.155, 12.502], [6.339, 5.727, 6.033], [6.504, 0.295, 8.908], [5.017, 0.797, 9.371], [10.329, 2.27, 11.515], [2.498, 0.951, 6.018], [7.126, 8.416, 8.115], [6.422, 2.822, 6.571], [9.533, 4.225, 5.808], [10.614, 8.318, 12.777], [5.587, 7.289, 9.938], [5.009, 4.625, 11.264], [4.627, 10.381, 10.645], [5.906, 7.376, 8.345], [3.626, 5.099, 19.058], [9.23, 2.876, 20.195], [9.277, 9.189, 18.538], [8.957, 6.766, 23.903], [5.464, 7.794, 20.19], [1.954, 8.02, 22.318], [1.876, 9.158, 18.693], [1.957, 0.046, 22.513], [3.706, 9.432, 22.802], [5.456, 8.02, 22.32], [8.829, 8.084, 20.214], [0.21, 5.616, 24.326], [3.706, 2.809, 24.273], [8.957, 5.294, 22.516], [0.206, 8.056, 24.275], [5.455, 2.77, 22.317], [7.202, 2.808, 24.272], [7.206, 8.059, 24.278], [3.708, 0.369, 24.327], [8.682, 6.653, 17.927], [3.426, 1.245, 19.972], [5.443, 5.92, 18.869], [3.707, 4.181, 22.802], [0.206, 9.431, 22.804], [2.466, 1.783, 14.856], [9.236, 1.464, 18.556], [0.207, 2.808, 24.271], [7.206, 0.369, 24.331], [1.957, 2.771, 22.317], [5.873, 0.028, 15.431], [0.252, 3.966, 20.68], [3.707, 5.618, 24.329], [0.174, 7.517, 16.284], [8.956, 8.02, 22.32], [5.458, 0.045, 22.512], [8.831, 8.462, 16.623], [0.293, 1.383, 20.458], [5.455, 5.295, 22.513], [0.203, 9.151, 20.686], [7.206, 9.431, 22.806], [7.464, 3.922, 20.416], [1.958, 6.766, 23.9], [7.325, 5.223, 18.877], [9.135, 4.128, 18.469], [3.624, -0.256, 18.75], [8.956, 0.044, 22.517], [3.734, 8.872, 16.522], [5.457, 1.516, 23.9], [2.359, 6.508, 18.139], [8.956, 1.517, 23.902], [5.456, 6.766, 23.902], [7.205, 5.62, 24.326], [4.13, 1.176, 17.154], [2.449, 2.552, 16.931], [1.988, 3.731, 18.551], [0.207, 0.369, 24.327], [1.958, 1.518, 23.9], [6.756, 1.564, 17.356], [0.173, 6.721, 19.7], [1.978, 7.826, 20.239], [7.205, 4.182, 22.802], [9.129, -0.057, 16.147], [0.208, 4.182, 22.801], [9.801, 5.193, 15.151], [7.215, 9.142, 20.682], [6.854, 4.695, 16.778], [0.263, -0.017, 19.046], [1.959, 5.296, 22.51], [9.794, 6.864, 13.863], [3.702, 8.06, 24.272], [8.956, 2.77, 22.318], [2.036, 2.563, 20.286], [2.691, 1.261, 13.127], [5.38, 5.039, 13.904], [6.846, 8.255, 16.923], [1.637, 1.085, 17.999], [1.864, 10.191, 12.464], [3.601, 6.657, 20.393], [7.379, 6.691, 20.221], [0.369, 2.747, 16.287], [4.543, 6.351, 16.089], [3.511, 3.982, 20.654], [0.681, 3.874, 14.583], [3.59, 9.149, 20.654], [10.5, 5.681, 17.923], [5.412, 2.645, 15.332], [8.369, 7.862, 14.705], [5.299, 4.523, 15.899], [9.031, 1.918, 12.457], [3.017, 6.455, 12.647], [2.576, 7.189, 16.154], [2.256, 4.474, 15.692], [3.345, 7.788, 14.024], [8.701, 1.815, 16.672], [4.188, 3.91, 17.317], [1.301, 5.91, 13.502], [5.55, 8.509, 15.481]]}, "run_times": ["melt and quench of 2 cells with the learned potential PET-MAD, 64 runs (169 atoms): 2,143 to 4,948 s each on 4 vCPUs (AMD EPYC, Intel Xeon).", "r²SCAN relaxation, 128 runs (169 atoms): 543 to 2,041 s each on 16 vCPUs (AMD EPYC, Intel Xeon).", "HSE06 single point, 4 runs (169 atoms): 779 to 1,603 s each on 16 vCPUs (AMD EPYC)."]}